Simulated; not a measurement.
{"formula": "RbFeRuAs2", "space_group": "I-4m2", "property": "magnetic ground state among collinear orders", "method": {"name": "r²SCAN", "program": "dft", "known_error": "On metals of V to Ni other than oxides and halides in our tests, it told rightly whether a magnet has a net moment or is an antiferromagnet in 82 of 96, made strong magnets' net moments 14% too large on average, and gave moments to 13 of 22 that have no magnetic order. Its competing phases and elements may have used any of our builds. Put on one zero, their energies agreed within 0.13 meV per atom in nine of ten, but about one magnetic run in fifty ended in another state."}, "notes": ["The moments are spins alone, and a site's is that within a sphere whose radius is about 0.4 of its atom's shortest bond.", "r²SCAN puts the magnetic metals Cr, Fe and Co too low in energy beside many of their compounds, so one that has been made can seem unstable, most of all where that element is among its competing phases.", "Plain r²SCAN's moments in the antiferromagnetic metals that we tested were about right where the measured ones are large, but 1 to 2 μB too high where those are about 2 μB or less. Plain r²SCAN also gives moments, small or large, to many metals that have no magnetic order."], "caution": "Some of these results are doubtful; see the notes after them.", "structure": {"cell": {"a": 3.876, "c": 14.66}, "sites": [["Rb", "2a", 0, 0, 0], ["Fe", "2c", 0, 0.5, 0.25], ["Ru", "2d", 0, 0.5, 0.75], ["As", "4e", 0, 0, 0.3487]], "relaxed_in": "r²SCAN", "starting_structure": "a calculated one from the Open Quantum Materials Database"}, "values": {"magnetic_order": "antiferromagnetic", "kind_of_order_is_decided_in_this_method": true, "net_moment_μB_per_formula_unit": 0.0, "site_moments_μB": {"Fe": [2.44, -2.44]}, "list_of_orders": [{"order": "spins opposed in none of the Fe–Fe pairs at 3.83 Å and all at 7.95 Å", "energy_meV_per_magnetic_atom": -4.0}, {"order": "the ground state's order (spins opposed in all of the Fe–Fe pairs at 3.83 Å and half at 7.95 Å)", "energy_meV_per_magnetic_atom": -4.0}, {"order": "parallel spins", "energy_meV_per_magnetic_atom": 0}, {"order": "spins opposed in half of the Fe–Fe pairs at 3.83 Å and 3/4 at 7.95 Å", "energy_meV_per_magnetic_atom": 31}]}, "ground_state": {"method": "r²SCAN", "program": "dft", "energy_above_hull_meV_per_atom": 41}, "notes_on_the_results": {"notes": ["By their coarse meshes of k-points, the list's energies can be several meV off.", "Spins are opposed in all of the Fe–Fe pairs at 3.88 Å and in none at 5.48 Å. The spins form alternating (110) layers, 2.7 Å apart.", "This is the lowest state found from ten collinear starts. The list's distances and energies, per Fe, are from rougher runs with fewer k-points, on the structure relaxed from parallel spins. With the two compared states relaxed and with the full k-points, this state lies 18.0 meV per Fe below parallel spins. The list leaves out further states, from +37 up.", "This order ends lower than in the list, after a relaxation that strains the crystal by up to 2.0%."]}}